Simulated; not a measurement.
{"formula": "C24H34Cl4N2O4Ti", "space_group": "P-1", "property": "orbital make-up of the electronic states", "method": {"name": "r²SCAN+rVV10, with Löwdin's projections of the states", "program": "our DFT code", "known_error": "In our tests on 61 crystals, our DFT code and VASP agreed within 0.05 eV on a centre and 1 point on a share nine times in ten, but another choice of orbitals often changes a share by 10 to 60% of itself, and typically moves a centre by 0.1 eV, or by 0.3 for an early metal's d and 0.7 for a metal's p."}, "notes": ["Our DFT code projects the states on free atoms' orbitals, made orthogonal by Löwdin's method, and our own script averages over energy, so counts and shares are approximate.", "A shell's centre is the mean energy of the middle 80% of its filled states, over all its element's atoms, and its marks are the means around their 10% and 90% points. Its count includes its share of the bonds, so a formally empty shell has one too.", "Energies are from the valence-band top, and states are counted down to −12 eV. A shell may have gaps between its marks, so its centre is a mean and needn't be a level. Weight in a distant band can pull a mark far out, and the centre too.", "The shares of the highest filled and the lowest empty state are means over any states that are degenerate with them. Those within 0.3 eV can differ, since a flatter band nearby can outweigh that state.", "The rest of the states lies in shells that aren't named, such as most elements' outer s, or in no orbital, as between the atoms. Most metals' empty p shells aren't projected on, so their neighbours' counts and shares take in part of that weight.", "The remaining notes are on the crystal's structure and ground state.", "In a crystal of molecules, the gap in r²SCAN+rVV10 was typically 35 to 45% narrower than by G₀W₀ in our tests."], "caution": "Some of these results are doubtful; see the notes after them.", "values": {"filled_shells": {"N 2p": {"electrons_per_atom": 3.5, "centre_eV": -6.45, "lower_mark_eV": -10.5, "upper_mark_eV": -1.8}, "H 1s": {"electrons_per_atom": 0.7, "centre_eV": -5.34, "lower_mark_eV": -10.2, "upper_mark_eV": -2.6}, "Ti 3d": {"electrons_per_atom": 2.1, "centre_eV": -3.1, "lower_mark_eV": -6.5, "upper_mark_eV": -1.5}, "C 2p": {"electrons_per_atom": 2.8, "centre_eV": -4.89, "lower_mark_eV": -9.0, "upper_mark_eV": -1.6}, "O 2p": {"electrons_per_atom": 4.5, "centre_eV": -3.85, "lower_mark_eV": -7.7, "upper_mark_eV": -0.5}, "Cl 3p": {"electrons_per_atom": 5.5, "centre_eV": -1.82, "lower_mark_eV": -3.2, "upper_mark_eV": -0.8}}, "shares_within_0.3_eV_of_the_valence_band_top_percent": {"C 2p": 65, "O 2p": 19, "Cl 3p": 8, "N 2p": 5, "Ti 3d": 2, "H 1s": 1, "the rest": 1}, "shares_within_0.3_eV_of_the_conduction_band_bottom_percent": {"Ti 3d": 65, "C 2p": 17, "Cl 3p": 10, "N 2p": 5, "O 2p": 1, "the rest": 2}, "shares_of_the_highest_filled_state_percent": {"C 2p": 74, "O 2p": 17, "Cl 3p": 5, "N 2p": 3, "the rest": 1}, "shares_of_the_lowest_empty_state_percent": {"Ti 3d": 50, "C 2p": 32, "N 2p": 10, "Cl 3p": 5, "O 2p": 1, "the rest": 2}}, "structure": {"cell": {"a": 8.367, "b": 9.444, "c": 10.092, "alpha": 85.93, "beta": 66.63, "gamma": 66.55}, "sites": [["N", "2i", 0.2226, 0.2072, 0.1771], ["H", "2i", 0.0399, 0.2527, 0.7506], ["H", "2i", 0.0533, 0.0758, 0.39], ["H", "2i", 0.1386, 0.105, 0.5173], ["H", "2i", 0.1227, 0.4632, 0.6209], ["H", "2i", 0.1629, 0.1443, 0.1499], ["H", "2i", 0.2097, 0.7503, 0.3253], ["H", "2i", 0.2169, 0.3976, 0.3727], ["H", "2i", 0.267, 0.7764, 0.4723], ["H", "2i", 0.2698, 0.5966, 0.7074], ["H", "2i", 0.3222, 0.3761, 0.1201], ["H", "2i", 0.3337, 0.586, 0.3978], ["H", "2i", 0.3314, 0.5209, 0.9282], ["H", "2i", 0.3593, 0.2466, 0.443], ["H", "2i", 0.3907, 0.9194, 0.23], ["H", "2i", 0.4614, 0.2808, 0.2616], ["H", "2i", 0.4431, 0.9931, 0.8275], ["H", "2i", 0.4719, 0.9631, 0.3539], ["Ti", "1a", 0, 0, 0], ["C", "2i", 0.0977, 0.1544, 0.4278], ["C", "2i", 0.1056, 0.3105, 0.7875], ["C", "2i", 0.1388, 0.2664, 0.9129], ["C", "2i", 0.1543, 0.4269, 0.7151], ["C", "2i", 0.2242, 0.704, 0.4247], ["C", "2i", 0.2228, 0.3434, 0.9636], ["C", "2i", 0.238, 0.5027, 0.7633], ["C", "2i", 0.2586, 0.3096, 0.0915], ["C", "2i", 0.2714, 0.4608, 0.8866], ["C", "2i", 0.2715, 0.1643, 0.3046], ["C", "2i", 0.3303, 0.2811, 0.3467], ["C", "2i", 0.4329, 0.0023, 0.2624], ["O", "2i", 0.0525, 0.6968, 0.5258], ["O", "2i", 0.0944, 0.1568, 0.9843], ["Cl", "2i", 0.1659, 0.927, 0.7479], ["Cl", "2i", 0.2686, 0.8193, 0.0393]], "relaxed_in": "r²SCAN+rVV10", "starting_structure": "a measured one from the Crystallography Open Database"}, "ground_state": {"method": "r²SCAN+rVV10", "program": "our DFT code", "energy_above_hull_meV_per_atom": 159, "magnetic_order": "none"}, "notes_on_the_results": {"notes": ["What a shell has below the lowest energy that is counted, as in the 2s bands of N, O and F, is left out, so its count can be short. That limit may run through a band here, so the marks and centres of N 2p and H 1s may depend on it."]}, "run_times": {"this_property": ["Our DFT code, r²SCAN+rVV10 single point with density of states (69 atoms, 36 k-points, 336-point k-mesh for the density of states): 1.8 min on 16 vCPUs (AMD EPYC)."]}}